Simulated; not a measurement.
{"formula": "TiMnP", "space_group": "Pnma", "property": "relaxed structure and formation energy", "method": {"name": "r²SCAN", "program": "dft", "known_error": "On magnetic metals in our tests, it missed measured formation enthalpies by 0.08 eV per atom and volumes by 2% on average. Its competing phases and elements may have used any of our builds. Put on one zero, their energies agreed within 0.13 meV per atom in nine of ten, but about one magnetic run in fifty ended in another state."}, "notes": ["A learned potential took the relaxation's first steps, and DFT finished it. No distortion of lower symmetry was looked for, except any that an order of spins or orbitals brings, so the crystal may be unstable against one.", "The hull is built from a list of measured and predicted phases of these elements, in the same method. Most of those were relaxed by a learned potential and then loosely by DFT, which in a few left the potential's cell as it was.", "In our tests the cohesive energies of 22 transition metals missed by 0.4 eV per atom on average, and a compound carries its elements' errors in proportion.", "The states at the Fermi level are averaged over about 0.1 eV.", "r²SCAN can give a metal moments that are too large, or that the real one lacks, and can choose the wrong order."], "values": {"formation_energy_eV_per_atom": -1.059, "energy_above_hull_meV_per_atom": 0, "cohesive_energy_eV_per_atom": 4.83, "band_gap_eV": 0.0, "states_at_fermi_level_per_eV_per_atom": 0.21, "unenhanced_sommerfeld_coefficient_mJ_per_K2_per_mol_of_atoms": 0.5, "density_g_per_cm3": 5.73, "volume_Å3_per_atom": 12.92, "magnetic_order": "ferromagnetic", "kind_of_order_is_decided_in_this_method": true, "net_moment_μB_per_formula_unit": 2.02, "dimensions_of_bonding": 3, "is_polar": false, "nearest_neighbours_Å": {"Mn–P": 2.32, "Ti–P": 2.53}, "neighbours": {"Ti": "5 P (2 at 2.53, 2 at 2.57 and 1 at 2.61 Å), 6 Mn at 2.77 to 2.99 Å and 4 Ti (2 at 3.10 and 2 at 3.27 Å)", "Mn": "4 P (2 at 2.32, 1 at 2.35 and 1 at 2.39 Å), 2 Mn at 2.58 Å and 6 Ti at 2.77 to 2.99 Å [MnP₄ tetrahedron, angles 96 to 119°]", "P": "4 Mn (2 at 2.32, 1 at 2.35 and 1 at 2.39 Å) and 5 Ti (2 at 2.53, 2 at 2.57 and 1 at 2.61 Å)"}, "lowest_mixture_of_other_formulas": [{"formula": "Ti3Mn5P4", "space_group": "Pm", "share_of_atoms": 0.75, "formation_energy_eV_per_atom": -0.919, "structure_is_by_analogy": true}, {"formula": "Ti7P4", "space_group": "C2/m", "share_of_atoms": 0.229, "formation_energy_eV_per_atom": -1.225, "structure_is_from": "the Materials Project"}, {"formula": "Mn", "share_of_atoms": 0.021}], "energy_above_that_mixture_meV_per_atom": -90}, "structure": {"cell": {"a": 6.152, "b": 3.461, "c": 7.282}, "sites": [["Ti", "4c", 0.0373, 0.25, 0.1734], ["Mn", "4c", 0.1376, 0.25, 0.561], ["P", "4c", 0.2576, 0.25, 0.8679]], "relaxed_in": "r²SCAN", "before_relaxation": {"source": "a calculated one from the Open Quantum Materials Database", "space_group": "Pnma", "cell": {"a": 6.136, "b": 3.464, "c": 7.187}, "sites": [["Ti", "4c", 0.034, 0.25, 0.1722], ["Mn", "4c", 0.1388, 0.25, 0.5603], ["P", "4c", 0.2623, 0.25, 0.8677]]}}, "notes_on_the_results": {"notes": ["Through its 5 P, Ti shares edges with 6 Ti and 6 Mn, and corners with 8 Ti (Ti–P–Ti 137 to 139°) and 8 Mn. Through its 4 P, Mn shares edges with 6 Ti and 2 Mn, and corners with 8 Ti and 8 Mn (Mn–P–Mn 96 to 131°).", "The formation energy is relative to ω-Ti (lower in r²SCAN than its usual form), antiferromagnetic δ-Mn (lower in r²SCAN than its usual form) and black P (measured enthalpies usually start from red P or else from white P, which lies higher).", "Another structure of this formula, one from the Materials Project in space group P-62m, lies 34 meV per atom above the crystal.", "The relaxed crystal is itself among the listed phases, one built by analogy with a form of TiVP.", "It has no gap, as the valence and conduction bands overlap, by at least 0.44 eV."]}, "run_times": {"relaxation_and_ground_state": ["The learned potential PET-OMat, first guess at the structure, which DFT may not use (12 atoms): 9 s on 4 vCPUs (AMD EPYC).", "r²SCAN single point, 2 runs (12 atoms): 12 s (60 k-points, spin-polarised) and 12 s (288 k-points, light settings) on 4 vCPUs (AMD EPYC).", "r²SCAN single point, 23 runs (spin-polarised): from 8 s (12 atoms, 288 k-points, light settings) to 39 s (24 atoms, 160 k-points, light settings) on 16 vCPUs (AMD EPYC), summing to 6.1 min.", "r²SCAN relaxation, 4 runs (12 atoms, 270 k-points, spin-polarised, 6 steps): 20 to 26 s each on 16 vCPUs (AMD EPYC), summing to 88 s.", "r²SCAN single point, 2 runs (12 atoms, spin-polarised, light settings): 20 s (256 k-points) and 25 s (270 k-points) on 16 vCPUs (AMD EPYC).", "r²SCAN single point with band energies, 5 runs (12 atoms, 588 k-points, spin-polarised): from 16 s (bands at 25 k-points) to 29 s (bands at 383 k-points) on 16 vCPUs (AMD EPYC), summing to 1.9 min.", "Together these used 2.7 vCPU-hours."]}}